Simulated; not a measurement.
{"formula": "Li2Sc2NpS6", "space_group": "C2/m", "property": "electric field gradients and quadrupole couplings", "method": {"name": "r²SCAN", "program": "dft", "known_error": "In our tests on 74 crystals, none a known magnet or with a U, 83 quadrupole couplings lay typically 10% from the measured ones, but small ones can be far off, and in four salts with nearly degenerate d orbitals Fe's Mössbauer splittings were mostly 1.6 to 3 times too large."}, "notes": ["The gradients are for atoms at rest. Vzz is the tensor's principal value of largest size. A coupling is the size of eQVzz/h, for the isotope's tabulated quadrupole moment Q (Stone, IAEA, INDC(NDS)-0833, 2021). A site's number counts its element's sites in the structure's order.", "Spin–orbit coupling is left out, which can move the gradients at and beside Np. In our tests it moved some heavy elements' by next to nothing, and Bi's in Bi₂Se₃ by over half.", "The gradients are those of the magnetic state, whose order, uneven filling of the orbitals or slight distortion can give a site a gradient or an asymmetry that the structure's symmetry forbids. Where it makes a site's atoms differ, the largest is given. An NQR line leaves out the hyperfine field of that order, which would split it.", "The remaining notes are on the crystal's structure and ground state.", "A partly filled 5f shell has several states in r²SCAN, and a calculation can end in one that is up to 0.1 eV per atom above the lowest, with another gap and another ranking of the magnetic orders.", "The ground state's moments on neptunium are the spins alone, without the orbital moments that spin–orbit coupling brings. The real moments on neptunium, and their order, may be quite different, or they may vanish.", "r²SCAN puts the filled 5f levels of neptunium too high and the empty ones too low, so the real gap may be much wider than r²SCAN's.", "With spin–orbit coupling a gap in r²SCAN is usually too narrow, so it needn't be nearer the real one than the gap without.", "r²SCAN can choose the wrong magnetic order, or give one to a crystal that really has none."], "structure": {"cell": {"a": 6.55, "b": 11.402, "c": 6.499, "beta": 109.77}, "sites": [["Li", "4g", 0, 0.1714, 0], ["Sc", "4h", 0, 0.3342, 0.5], ["Np", "2c", 0, 0, 0.5], ["S", "4i", 0.2598, 0, 0.262], ["S", "8j", 0.2468, 0.1741, 0.7369]], "relaxed_in": "r²SCAN", "starting_structure": "a calculated one from the Alexandria database"}, "values": {"sites": {"Li": {"Vzz_1e21_V_per_m2": 0.017, "asymmetry": 0.05, "isotope": "7Li", "quadrupole_coupling_size_MHz": 0.017, "highest_NQR_line_MHz": 0.008}, "Sc": {"Vzz_1e21_V_per_m2": 0.93, "asymmetry": 0.21, "Vzz_axis": "at 82° to its shortest bond (to S)", "isotope": "45Sc", "quadrupole_coupling_size_MHz": 4.95, "highest_NQR_line_MHz": 1.05}, "Np": {"Vzz_1e21_V_per_m2": null}, "S1": {"Vzz_1e21_V_per_m2": -2.05, "asymmetry": 0.36, "isotope": "33S", "quadrupole_coupling_size_MHz": 3.44, "highest_NQR_line_MHz": 1.76}, "S2": {"Vzz_1e21_V_per_m2": 1.44, "asymmetry": 0.3, "isotope": "33S", "quadrupole_coupling_size_MHz": 2.42, "highest_NQR_line_MHz": 1.23}}}, "ground_state": {"method": "r²SCAN", "program": "dft", "energy_above_hull_meV_per_atom": 36, "magnetic_order": "antiferromagnetic"}, "notes_on_the_results": {"notes": ["In 10²¹ V/m², Vzz comes out as +16.4 (asymmetry 0.40) at Np. That isn't given as a value, since the f shell may be partly filled, and this calculation can't be relied on for which of its orbitals are filled."]}, "run_times": {"this_property": ["r²SCAN single point with electric field gradients (22 atoms, 96 k-points, spin-polarised): 78 s on 16 vCPUs (Intel Xeon)."]}}